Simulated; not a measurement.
{"formula": "KEuPSe4", "space_group": "P2_1/m", "property": "relaxed structure and ground state", "method": {"name": "r²SCAN", "program": "ABINIT 10.8.3", "in_general": "The crystal is relaxed with density functional theory in ABINIT, a plane-wave PAW code, using r²SCAN, a meta-GGA functional, with spin. DFT starts from a learned potential's guess (PET-MAD or PET-OMat) where that lies near the starting structure, and from the starting structure too where the guess goes far. A few collinear magnetic orders are tried wherever a moment survives, and the relaxation keeps the starting symmetry unless such an order lowers it. All this is at 0 K, for perfectly ordered crystals, without zero-point energy, spin–orbit coupling, a Hubbard U or long-range dispersion forces. ABINIT's PAW files are the JTH set, which was made with PBE.", "caveats": ["r²SCAN can make the volume of a compound of divalent Eu 5% too small. It also binds trivalent Eu too weakly, by about 0.6 eV for each Eu atom beyond its usual error, in our test against measurement.", "The ground state's runs didn't search the filling of the open d or f shell, so a state of lower energy, perhaps with a gap, may have been missed."]}, "notes": ["r²SCAN can make the volume of a compound of divalent Eu 5% too small. It also binds trivalent Eu too weakly, by about 0.6 eV for each Eu atom beyond its usual error, in our test against measurement."], "caution": "Some of these results are doubtful; see the notes after them.", "structure": {"cell": {"a": 6.872, "b": 6.95, "c": 9.075, "beta": 107.41}, "sites": [["K", "2e", 0.2365, 0.25, 0.4348], ["Eu", "2e", 0.2702, 0.25, 0.951], ["P", "2e", 0.7052, 0.25, 0.8095], ["Se", "2e", 0.8822, 0.25, 0.0579], ["Se", "2e", 0.9038, 0.25, 0.658], ["Se", "4f", 0.4982, 0.5031, 0.7653]], "relaxed_in": "r²SCAN", "starting_structure": "a measured one from the Crystallography Open Database", "before_relaxation": {"space_group": "P2_1/m", "cell": {"a": 6.847, "b": 6.952, "c": 9.044, "beta": 107.68}, "sites": [["K", "2e", 0.2265, 0.25, 0.4305], ["Eu", "2e", 0.2713, 0.25, 0.9525], ["P", "2e", 0.6985, 0.25, 0.8037], ["Se", "2e", 0.8702, 0.25, 0.0529], ["Se", "2e", 0.9007, 0.25, 0.655], ["Se", "4f", 0.4951, 0.5018, 0.7558]]}}, "values": {"volume_Å3_per_atom": 29.54, "density_g_per_cm3": 4.32, "band_gap_eV": 0.0, "magnetic_order": "ferromagnetic", "net_spin_moment_μB_per_formula_unit": 6.98, "largest_atomic_spin_moment_μB": 6.78}, "measured": ["Measured at 173 K: a = 6.847 Å, b = 6.952 Å, c = 9.044 Å and β = 107.68° (Aitken et al., Inorganic Chemistry, 2000; COD 4320829). The relaxed volume is 0.8% larger. In the measured cell, the relaxed fractional coordinates put every atom within 0.09 Å of its measured place."], "notes_on_the_results": {"notes": ["Relaxed KEuPSe₄: space group P2_1/m, 14 atoms in the primitive cell, 29.54 Å³ per atom, 4.32 g/cm³", "Neighbours: K has 8 Se at 3.40 to 3.64 Å. Eu has 8 Se (6 at 3.07 to 3.16 and 2 at 3.62 Å) [1 more Se at 4.02 Å]. P has 4 Se (1 at 2.21 and 3 at 2.22 Å). Se1 has 1 P at 2.22 Å, 3 Eu (1 at 3.10 and 2 at 3.62 Å) and 1 K at 3.56 Å. Se2 has 1 P at 2.21 Å, 1 Eu at 3.07 Å and 3 K (1 at 3.48 and 2 at 3.64 Å). Se3 has 1 P at 2.22 Å, 2 Eu at 3.11 and 3.16 Å and 2 K at 3.40 and 3.48 Å. The shortest Eu–P distance is 3.59 Å and K–P 3.92 Å.", "DFT ends in this structure both from the starting structure and from a learned potential's guess.", "Magnetism: undecided, since the lowest states are too close to rank with confidence. One has opposed spins and no net moment, and the results here are for another, which is ferromagnetic, with a net moment of 6.98 μB per formula unit (μ₀M = 0.393 T). The pairs that Se bridges at over 140° are Eu–Se–Eu at 6.87 Å (149°) and 6.95 Å (147°). The moments within atomic spheres, whose radii are about 0.4 of each atom's shortest bond and so grow with it, are Eu 6.78 μB.", "No state is clearly lower than this one, of those found from eight collinear starts (two more did not converge). On the structure relaxed from parallel spins, rougher runs with fewer k-points give the states these energies in meV per Eu, by the share of Eu–Eu pairs that are opposed: none at 4.60 Å, none at 5.35 Å, none at 6.87 Å, none at 6.95 Å and all at 8.64 Å, −8.5; all at 4.60 Å, all at 5.35 Å, none at 6.87 Å, none at 6.95 Å and none at 8.64 Å, −7.2; all at 4.60 Å, none at 5.35 Å, all at 6.87 Å, none at 6.95 Å and none at 8.64 Å, −5.9; half at 4.60 Å, half at 5.35 Å, all at 6.87 Å, all at 6.95 Å and half at 8.64 Å, −1.5; parallel, 0. With each relaxed and with the full k-points, the best other state lies 0.7 meV per Eu lower. That is within these runs' error, and here parallel spins are shown. The list leaves out further states, from −0.2 up.", "Band gap (r²SCAN): none, or under 0.05 eV, as the valence and conduction bands touch or nearly do. The density of states at the Fermi level, averaged over about 0.1 eV, is 0.25 per eV per atom. Its spin polarisation is 64%, in favour of the majority spin. It is on the verge of being a half-metal, and isn't counted as one: the majority spin has a gap of 0.15 eV, with the Fermi level within 0.05 eV of its upper edge. But r²SCAN puts europium's filled 4f states too high, which often closes a gap, and makes what is said of the two spins unreliable. The electrons here nearly fill whole bands, so the real crystal may well be a semiconductor."], "on_the_method": {"caveats": ["The density of states at the Fermi level, averaged over about 0.1 eV, is 0.25 per eV per atom. Its spin polarisation is 64%, in favour of the majority spin. It is on the verge of being a half-metal, and isn't counted as one: the majority spin has a gap of 0.15 eV, with the Fermi level within 0.05 eV of its upper edge. But r²SCAN puts europium's filled 4f states too high, which often closes a gap, and makes what is said of the two spins unreliable."]}}, "run_times": {"this_calculation": ["ABINIT, r²SCAN single point, 17 runs (spin-polarised): from 47 min (14 atoms, 60 k-points, light settings) to 7.9 h (28 atoms, 30 k-points, light settings) on 16 vCPUs, summing to 63 h.", "The learned potential PET-OMat, finite-difference Hessian to precondition DFT's relaxation, 5 runs: from 8 s to 16 s (both of those: 14 atoms) on 4 vCPUs, summing to 58 s.", "ABINIT, r²SCAN relaxation, 5 runs (spin-polarised): from 83 min (14 atoms, 18 k-points, 5 steps) to 4.3 h (14 atoms, 60 k-points, 3 steps) on 16 vCPUs (AMD EPYC), summing to 16 h.", "ABINIT, r²SCAN single point, unfinished, 2 runs (28 atoms, 36 k-points, spin-polarised, light settings): 8.0 h each on 16 vCPUs (Intel Xeon).", "ABINIT, r²SCAN single point with band energies (14 atoms, 120 k-points, bands at 171 k-points, spin-polarised): 1.8 h on 16 vCPUs (Intel Xeon).", "Together these used 1539 vCPU-hours."]}}